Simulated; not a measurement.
{"formula": "BiIn3Te6", "space_group": "P2_1/m", "property": "band gap under pressure", "method": {"name": "r²SCAN+rVV10, from cells of slightly less and more volume with the shape and atoms relaxed, at 0 K", "program": "dft", "known_error": "In our tests of r²SCAN on nine mostly stiff crystals without moments, the gap's dE/d ln V was on average 1.0 eV from the measured one and its dE/dP 7 meV per GPa, though a soft crystal's error per GPa can be many times that."}, "notes": ["Its molecules, chains or layers are only weakly bound to one another, so the modulus, and any slope per GPa, is rough.", "The remaining notes are on the crystal's structure and ground state.", "Without spin–orbit coupling, the gap in r²SCAN+rVV10 of a compound of Pb, Bi or Po can be far wider than the real one, as it is in PbTe and Bi₂Te₃."], "caution": "Some of these results are doubtful; see the notes after them.", "values": {"gap_slope_with_pressure_meV_per_GPa": -25.0, "gap_slope_with_log_volume_eV": 0.57, "least_direct_gap_slope_with_log_volume_eV": null, "hydrostatic_bulk_modulus_GPa": 22.7}, "structure": {"cell": {"a": 12.458, "b": 4.265, "c": 13.889, "beta": 116.92}, "sites": [["Bi", "2e", 0.2268, 0.25, 0.2398], ["In", "2e", 0.2086, 0.25, 0.9373], ["In", "2e", 0.4576, 0.25, 0.6641], ["In", "2e", 0.8454, 0.25, 0.3108], ["Te", "2e", 0.0066, 0.25, 0.7225], ["Te", "2e", 0.2067, 0.25, 0.5665], ["Te", "2e", 0.4352, 0.25, 0.1875], ["Te", "2e", 0.6366, 0.25, 0.5903], ["Te", "2e", 0.6503, 0.25, 0.1016], ["Te", "2e", 0.8723, 0.25, 0.961]], "relaxed_in": "r²SCAN+rVV10", "starting_structure": "a calculated one from the Alexandria database"}, "ground_state": {"method": "r²SCAN+rVV10", "program": "dft", "energy_above_hull_meV_per_atom": 69, "band_gap_eV": 0.06, "band_gap_with_spin_orbit_eV": 0.0, "magnetic_order": "none"}, "notes_on_the_results": {"notes": ["With 1% less and more volume (steps of 0.01 in ln V), and the shape and atoms relaxed, the pressure changes by +0.24 and −0.22 GPa, which is a bulk modulus of 22.7 GPa. Each 1% of volume changes a by 0.34%, b by 0.10% and c by 0.41%, and the angles too.", "The r²SCAN+rVV10 gap changes by −4 meV when squeezed and by +7 meV when stretched, so dE/d ln V is 0.57 eV and dE/dP is −25.0 meV per GPa.", "The least direct gap changes by −14 meV when squeezed and by −2 meV when stretched. Those make no single slope. The squeezed side alone gives a dE/d ln V of 1.40 eV and the stretched side −0.19, and neither counts as a result.", "A slope of under 1 eV in the volume is within the method's error, so even its sign is unsure.", "Spin–orbit coupling closes the gap in r²SCAN+rVV10, so these values, which leave it out, may be far off.", "The remaining notes are on the crystal's structure and ground state.", "Spin–orbit coupling takes the ground state's density of states at the Fermi level from 0.00 to 0.02 per eV per atom."]}, "run_times": {"this_property": ["r²SCAN+rVV10 relaxation in a fixed cell, 9 runs (20 atoms, 70 k-points): from 32 s (4 steps) to 76 s (7 steps) on 16 vCPUs (AMD EPYC), summing to 7.6 min.", "r²SCAN+rVV10 single point with band energies, 3 runs (20 atoms, 40 k-points, bands at 86 k-points): 34 to 36 s each on 16 vCPUs (AMD EPYC), summing to 1.8 min.", "Together these used 2.5 vCPU-hours."]}}